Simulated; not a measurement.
{"formula": "Ca2CuAuSb2", "space_group": "Pm", "property": "electric field gradients and quadrupole couplings", "method": {"name": "r²SCAN", "program": "dft", "known_error": "These runs use's own PAW data, which differ from the ground state's."}, "notes": ["The gradients are for atoms at rest. Vzz is the tensor's principal value of largest size. A coupling is the size of eQVzz/h, for the isotope's tabulated quadrupole moment Q (Stone, IAEA, INDC(NDS)-0833, 2021). A site's number counts its element's sites in the structure's order.", "Spin–orbit coupling is left out, which can move the gradients at and beside Au and Sb. In our tests it moved some heavy elements' by next to nothing, and Bi's in Bi₂Se₃ by over half."], "caution": "The crystal's structure or ground state is in some doubt; see the notes after the results.", "structure": {"cell": {"a": 8.144, "b": 4.694, "c": 15.562, "beta": 99.89}, "sites": [["Ca", "1a", 0, 0, 0], ["Ca", "1a", 0.245, 0, 0.7521], ["Ca", "1a", 0.4927, 0, 0.5029], ["Ca", "1a", 0.7458, 0, 0.2437], ["Ca", "1b", 0.0008, 0.5, 0.5027], ["Ca", "1b", 0.2443, 0.5, 0.2445], ["Ca", "1b", 0.4981, 0.5, 0.0019], ["Ca", "1b", 0.7536, 0.5, 0.7529], ["Cu", "1a", 0.1826, 0, 0.5651], ["Cu", "1a", 0.6865, 0, 0.0574], ["Cu", "1a", 0.9353, 0, 0.8144], ["Cu", "1b", 0.1828, 0.5, 0.058], ["Au", "1a", 0.4353, 0, 0.3135], ["Au", "1b", 0.4375, 0.5, 0.8137], ["Au", "1b", 0.6852, 0.5, 0.5638], ["Au", "1b", 0.9342, 0.5, 0.3133], ["Sb", "1a", 0.1228, 0, 0.3796], ["Sb", "1a", 0.3701, 0, 0.1185], ["Sb", "1a", 0.6335, 0, 0.8783], ["Sb", "1a", 0.8823, 0, 0.6305], ["Sb", "1b", 0.1163, 0.5, 0.8775], ["Sb", "1b", 0.3631, 0.5, 0.6241], ["Sb", "1b", 0.6218, 0.5, 0.3745], ["Sb", "1b", 0.8714, 0.5, 0.1186]], "relaxed_in": "r²SCAN", "starting_structure": "a calculated one from the Open Quantum Materials Database"}, "values": {"sites": {"Ca1": {"Vzz_1e21_V_per_m2": 0.18, "asymmetry": 0.04, "isotope": "43Ca", "quadrupole_coupling_size_MHz": 0.176, "highest_NQR_line_MHz": 0.038}, "Ca2": {"Vzz_1e21_V_per_m2": 0.88, "asymmetry": 0.73, "isotope": "43Ca", "quadrupole_coupling_size_MHz": 0.87, "highest_NQR_line_MHz": 0.176}, "Ca3": {"Vzz_1e21_V_per_m2": 0.66, "asymmetry": 0.42, "isotope": "43Ca", "quadrupole_coupling_size_MHz": 0.649, "highest_NQR_line_MHz": 0.136}, "Ca4": {"Vzz_1e21_V_per_m2": 0.5, "asymmetry": 0.35, "isotope": "43Ca", "quadrupole_coupling_size_MHz": 0.495, "highest_NQR_line_MHz": 0.105}, "Ca5": {"Vzz_1e21_V_per_m2": 0.78, "asymmetry": 0.77, "isotope": "43Ca", "quadrupole_coupling_size_MHz": 0.77, "highest_NQR_line_MHz": 0.154}, "Ca6": {"Vzz_1e21_V_per_m2": 0.53, "asymmetry": 0.36, "isotope": "43Ca", "quadrupole_coupling_size_MHz": 0.521, "highest_NQR_line_MHz": 0.11}, "Ca7": {"Vzz_1e21_V_per_m2": -0.63, "asymmetry": 0.05, "isotope": "43Ca", "quadrupole_coupling_size_MHz": 0.619, "highest_NQR_line_MHz": 0.133}, "Ca8": {"Vzz_1e21_V_per_m2": -0.79, "asymmetry": 0.74, "isotope": "43Ca", "quadrupole_coupling_size_MHz": 0.784, "highest_NQR_line_MHz": 0.158}, "Cu1": {"Vzz_1e21_V_per_m2": -0.31, "asymmetry": 0.64, "isotope": "63Cu", "quadrupole_coupling_size_MHz": 1.65, "highest_NQR_line_MHz": 0.88}, "Cu2": {"Vzz_1e21_V_per_m2": -1.16, "asymmetry": 0.34, "isotope": "63Cu", "quadrupole_coupling_size_MHz": 6.17, "highest_NQR_line_MHz": 3.14}, "Cu3": {"Vzz_1e21_V_per_m2": -0.41, "asymmetry": 0.51, "isotope": "63Cu", "quadrupole_coupling_size_MHz": 2.18, "highest_NQR_line_MHz": 1.14}, "Cu4": {"Vzz_1e21_V_per_m2": -0.96, "asymmetry": 0.19, "isotope": "63Cu", "quadrupole_coupling_size_MHz": 5.09, "highest_NQR_line_MHz": 2.56}, "Au1": {"Vzz_1e21_V_per_m2": 6.99, "asymmetry": 0.38, "Vzz_axis": "along its bonds to Ca and Sb", "isotope": "197Au", "quadrupole_coupling_size_MHz": 92.4, "highest_NQR_line_MHz": 47.3}, "Au2": {"Vzz_1e21_V_per_m2": 2.11, "asymmetry": 0.67, "Vzz_axis": "along its bonds to Ca and Sb", "isotope": "197Au", "quadrupole_coupling_size_MHz": 27.9, "highest_NQR_line_MHz": 14.9}, "Au3": {"Vzz_1e21_V_per_m2": -1.62, "asymmetry": 0.49, "Vzz_axis": "at 63° to its shortest bond (to Ca)", "isotope": "197Au", "quadrupole_coupling_size_MHz": 21.4, "highest_NQR_line_MHz": 11.1}, "Au4": {"Vzz_1e21_V_per_m2": 5.58, "asymmetry": 0.4, "Vzz_axis": "along its bonds to Ca and Sb", "isotope": "197Au", "quadrupole_coupling_size_MHz": 73.8, "highest_NQR_line_MHz": 37.9}, "Sb1": {"Vzz_1e21_V_per_m2": -3.16, "asymmetry": 0.08, "isotope": "121Sb", "quadrupole_coupling_size_MHz": 41.5, "highest_NQR_line_MHz": 12.4}, "Sb2": {"Vzz_1e21_V_per_m2": 3.52, "asymmetry": 0.14, "isotope": "121Sb", "quadrupole_coupling_size_MHz": 46.2, "highest_NQR_line_MHz": 13.8}, "Sb3": {"Vzz_1e21_V_per_m2": -5.53, "asymmetry": 0.72, "isotope": "121Sb", "quadrupole_coupling_size_MHz": 72.6, "highest_NQR_line_MHz": 20.1}, "Sb4": {"Vzz_1e21_V_per_m2": -4.51, "asymmetry": 0.69, "isotope": "121Sb", "quadrupole_coupling_size_MHz": 59.2, "highest_NQR_line_MHz": 16.5}, "Sb5": {"Vzz_1e21_V_per_m2": 4.95, "asymmetry": 0.39, "isotope": "121Sb", "quadrupole_coupling_size_MHz": 65.1, "highest_NQR_line_MHz": 19.0}, "Sb6": {"Vzz_1e21_V_per_m2": -4.48, "asymmetry": 0.66, "isotope": "121Sb", "quadrupole_coupling_size_MHz": 58.8, "highest_NQR_line_MHz": 16.4}, "Sb7": {"Vzz_1e21_V_per_m2": 1.18, "asymmetry": 0.02, "isotope": "121Sb", "quadrupole_coupling_size_MHz": 15.5, "highest_NQR_line_MHz": 4.65}, "Sb8": {"Vzz_1e21_V_per_m2": 4.46, "asymmetry": 0.09, "isotope": "121Sb", "quadrupole_coupling_size_MHz": 58.6, "highest_NQR_line_MHz": 17.5}}}, "ground_state": {"method": "r²SCAN", "program": "dft", "energy_above_hull_meV_per_atom": 49, "magnetic_order": "none"}, "notes_on_the_results": {"notes": ["By Löwdin's projections in the DFT code, Au1's d orbitals hold 9.66 electrons, and dxy + dx²−y² − (dxz + dyz)/2 − dz² is 0.00, with z along the axis of Vzz; Au2's d orbitals hold 9.67 electrons, and dxy + dx²−y² − (dxz + dyz)/2 − dz² is 0.00, with z along the axis of Vzz; Au4's d orbitals hold 9.66 electrons, and dxy + dx²−y² − (dxz + dyz)/2 − dz² is 0.00, with z along the axis of Vzz. These counts move charge from anions to cations, so they compare only between sites with like neighbours, and to about 0.03 electron. A positive imbalance makes Vzz more positive, but uneven p orbitals, which aren't counted, often outweigh it.", "The gradient at Au1, Au2, Au3 and Au4 is less sure than the known error says. Those of linear gold(I) were 11 to 38% too small, and those of square-planar gold(III) up to 1.9 mm/s off, most of all where the measured one is near zero.", "At Ca1, Ca2, Ca3, Ca4, Ca5, Ca6, Ca7, Ca8, Cu1, Cu2, Cu3, Cu4, Sb1, Sb2, Sb3, Sb4, Sb5, Sb6, Sb7 and Sb8, a coarser mesh of k-points may change the gradient by up to a quarter, or by 0.04 × 10²¹ V/m² where it is small.", "The remaining notes are on the crystal's structure and ground state.", "The ground state's bands, in r²SCAN, touch or overlap only slightly, and that functional can close a real gap."]}, "run_times": {"this_property": ["r²SCAN single point with electric field gradients (24 atoms, 320 k-points): 99 s on 16 vCPUs (Intel Xeon).", "r²SCAN single point with electric field gradients on a coarser k-mesh as a check (24 atoms, 162 k-points): 92 s on 16 vCPUs (Intel Xeon).", "r²SCAN single point (24 atoms, 162 k-points): 1.7 min on 16 vCPUs (Intel Xeon).", "Together these used 78 vCPU-minutes."]}}